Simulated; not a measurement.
{"step": "Si–H + H₂O → Si–OH + H₂", "site": "a dangling bond on Si, backed by three C", "place": "0.7 Å into the 4H-SiC from interface 1, the Si face, (0001), of 4H-SiC under nitrided SiO₂", "stack": "nitrided SiO₂ on the polar faces of 4H-SiC", "series": ["a molecule that takes the H off one passivated site (at H183, a dangling bond on Si, backed by three C) in a stack of nitrided SiO₂ on the polar faces of 4H-SiC, by the molecule", "water at one passivated site (at H183, a dangling bond on Si, backed by three C) in a stack of nitrided SiO₂ on the polar faces of 4H-SiC, by the passivant"], "model": "The clean cell has 283 atoms and is 11.1 × 11.1 Å in the plane. It repeats 15 Å of 4H-SiC and 12 Å of amorphous SiO₂, with no vacuum. In the plane the 4H-SiC has r²SCAN's lattice constant (a = 3.078 Å). The film is one small, fully bonded network of about 2.3 g/cm³, which stands in for the glass. It has five N atoms near interface 1, but its band edges and permittivity are taken as the pure oxide's. Interface 1 has six Si–O and five Si–N bonds to the film, with one C adatom on three Si. Interface 2 has three C–Si and three C–O bonds to the film, with eight threefold N atoms in place of C. The cell is one of 48 networks that were annealed by switching bonds under a model of springs, with three H atoms on chosen sorts of site. The learned potential PET-MAD relaxed the lowest, and r²SCAN chose among eight for a low energy, a clean gap, a small field in the channel and a usual density. The cell was aged until 47 anneals and pushes with PET-MAD proposed nothing that r²SCAN put 0.01 eV lower. r²SCAN then relaxed its atoms and its period. A real interface has many local structures, and this is only one.", "method": "Plane-wave PAW DFT in our DFT code, with waves that fade out about a cutoff of 510 eV and end at 561, the one k-point (¼, ¼, ¼) and 0.01 eV of Gaussian smearing. A model of springs sketched routes for this step, with its possible partners and the sides from which they meet. A learned potential followed those, and proposed 4 routes. The meta-GGA r²SCAN took a single point at each one's top, and relaxed the ends of the lowest 3, with all atoms free in a fixed lattice. It ran a climbing-image nudged elastic band of five inner images on 2 of them, and the one with about the lowest top is given, with a preference for the named bonds and for low ends. The screened hybrid HSE06 then relaxed that route's ends and band again. The values in the double range-separated hybrid HISS are single points on HSE06's structures. The values in r²SCAN+rVV10 and the GGA RPBE are single points on r²SCAN's structures. The periodic images of each stage's fitted dipole are removed by this study's own model of layered dielectrics. Every functional's start, top and end were solved with a search for lower electronic states. This is one step at one site of one model, and another mechanism can be lower. The energies have no vibrations, tunnelling or temperature.", "known_errors": "Against 10 measured activation energies of H₂'s reaction with dangling bonds and of the H's loss, with zero-point terms, HSE06 was 0.35 eV off on average (16% of their size). That missed our marks, but beat predicting no change between like cases. The others' mean misses were: HISS 0.36 eV (17%), r²SCAN 0.39 eV (18%). At the Si and Ge of a channel, its barriers counted from H₂ in the gas were on average 0.33 eV too low (21%), and its energies to free an H atom 0.48 eV too high (18%). Some of the measured barriers count from H₂ dissolved in the oxide, which could move that first error by 0.1 eV (6%) either way. Those are all in Si, SiGe, SiC or SiO₂, and no other material's, passivant's or step's energy was checked. In 162 cases drawn at random, a wider search from another seed found a top over 0.1 eV lower in r²SCAN for 11, by up to 1.05 eV (65% of its barrier). In 124 cases, VASP's r²SCAN barrier on the same structures differed by 0.01 eV on average (0.9%).", "conventions": "The reaction energy is the end's less the start's. Each is this route's own local minimum, with the reactants or the products side by side, and their lowest form can lie well under it. Atoms keep their numbers in the clean stack, but for added ones and the site's own H, which follow those, and z runs across the layers. Each near atom is given in one periodic image, so a bond may cross the cell's edge. An IAO charge is an atom's charge in our DFT code's intrinsic atomic orbitals.", "bonds_in_HSE06": {"broken": ["Si177–H284", "O285–H287"], "formed": ["Si177–O285", "H284–H287"]}, "barrier_eV": {"HSE06": 1.3, "HISS": 1.44, "r²SCAN": 1.38, "r²SCAN+rVV10": 1.37, "RPBE": 1.3}, "reverse_barrier_eV": {"HSE06": 2.52, "HISS": 2.66, "r²SCAN": 2.64, "r²SCAN+rVV10": 2.62, "RPBE": 2.68}, "reaction_energy_eV": {"HSE06": -1.22, "HISS": -1.22, "r²SCAN": -1.26, "r²SCAN+rVV10": -1.25, "RPBE": -1.39}, "eV over the neutral passivated site alone and H₂O in the gas": {"start": {"HSE06": 0.52, "HISS": 0.44, "r²SCAN": 0.25, "r²SCAN+rVV10": 0.0, "RPBE": 0.99}, "top": {"HSE06": 1.81, "HISS": 1.88, "r²SCAN": 1.62, "r²SCAN+rVV10": 1.38, "RPBE": 2.29}, "end": {"HSE06": -0.71, "HISS": -0.78, "r²SCAN": -1.02, "r²SCAN+rVV10": -1.24, "RPBE": -0.4}}, "agreement_of_the_functionals": {"spread_of_the_barrier": "0.14 eV, or 11% of HSE06's barrier", "all_give_the_reaction_energy_one_sign": true}, "paths": {"HSE06": {"distance_along_it_angstrom": [0.0, 3.25, 5.14, 7.76, 9.8, 13.22, 14.77], "uncorrected_energy_eV": [0.0, 1.3, 0.13, -0.62, -0.87, -1.19, -1.22], "lengths_angstrom": {"Si177–H284": [1.47, 2.03, 3.19, 3.69, 5.5, 7.02, 7.84], "Si177–O285": [3.56, 1.82, 1.63, 1.64, 1.64, 1.63, 1.63], "H284–H287": [1.96, 1.92, 0.73, 0.74, 0.74, 0.74, 0.74], "O285–H287": [0.96, 0.97, 1.81, 3.14, 3.58, 5.86, 6.37]}}, "r²SCAN": {"distance_along_it_angstrom": [0.0, 3.27, 5.38, 7.73, 7.99, 11.25, 14.54], "uncorrected_energy_eV": [0.0, 1.38, 0.06, -0.68, -0.67, -1.06, -1.26], "lengths_angstrom": {"Si177–H284": [1.47, 2.03, 3.0, 4.31, 4.34, 6.34, 7.85], "Si177–O285": [3.58, 1.82, 1.63, 1.64, 1.64, 1.64, 1.64], "H284–H287": [1.97, 1.94, 0.73, 0.73, 0.73, 0.74, 0.74], "O285–H287": [0.96, 0.97, 2.18, 2.46, 2.46, 4.56, 6.37]}}}, "hydrogen's_vibrations_in_r²SCAN": {"moving_atoms_with_all_others_held": ["H284", "H287"], "harmonic_modes_per_cm": {"start": [440, 784, 808, 1127, 2273, 3710], "top": [490, 979, 1091, 1184, 1548, 3535], "end": [127, 170, 196, 231, 311, 4393]}, "note": "The top's unstable mode needs atoms that are held here, so it isn't among these, and the top's zero-point term keeps a mode too many.", "zero_point_energy_to_add_eV": {"barrier": {"H": -0.02, "D": -0.014}, "reverse_barrier": {"H": 0.211, "D": 0.149}, "reaction_energy": {"H": -0.23, "D": -0.163}}}, "rates": {"about": "Estimates as (kT/h) exp(−barrier/kT), with any zero-point term above, and with no entropy or tunnelling. They are for atoms that already lie as at that end, so the supply of a reactant isn't in them. A barrier under 0.15 eV has none, nor has a path with no top between its ends, or an end that is held or that lies over a dip. The isotope ratio is from the harmonic partition functions of the modes above. An error of 0.1 eV is a factor of 18 at 125 °C, and of 6 at 400 °C.", "forward at 125 °C": {"log10_per_second": {"HSE06": -3.3, "HISS": -5.1, "r²SCAN": -4.3, "r²SCAN+rVV10": -4.2, "RPBE": -3.3}, "spread_in_decades": 1.8, "rate_over_that_with_D_for_every_moving_H": 1.3}, "forward at 400 °C": {"log10_per_second": {"HSE06": 3.6, "HISS": 2.5, "r²SCAN": 3.0, "r²SCAN+rVV10": 3.0, "RPBE": 3.6}, "spread_in_decades": 1.1, "rate_over_that_with_D_for_every_moving_H": 1.2}, "reverse at 125 °C": {"log10_per_second": {"HSE06": -21.7, "HISS": -23.4, "r²SCAN": -23.2, "r²SCAN+rVV10": -22.9, "RPBE": -23.7}, "spread_in_decades": 2.0, "rate_over_that_with_D_for_every_moving_H": 0.4}, "reverse at 400 °C": {"log10_per_second": {"HSE06": -7.3, "HISS": -8.3, "r²SCAN": -8.2, "r²SCAN+rVV10": -8.0, "RPBE": -8.5}, "spread_in_decades": 1.2, "rate_over_that_with_D_for_every_moving_H": 0.8}}, "electrons_in_HSE06": {"gap of 4H-SiC, eV": 3.13, "start": {"iao_charges": {"H284": -0.15, "O285": -0.72, "H286": 0.39, "H287": 0.4, "Si177": 0.92}}, "top": {"iao_charges": {"H284": -0.32, "O285": -0.63, "H286": 0.39, "H287": 0.43, "Si177": 1.2}, "localised orbitals over the valence edge of 4H-SiC": [{"eV": -0.11, "spin": "both", "filling": 1.0, "largest_shares": {"H284": 0.26, "C161": 0.1, "C158": 0.06, "C155": 0.05}}]}, "end": {"iao_charges": {"H284": 0.0, "O285": -0.82, "H286": 0.4, "H287": 0.0, "Si177": 1.28}}}, "ends_in_HSE06": {"start": [{"atom": "H284", "bonds_angstrom": {"Si177": 1.47}}, {"atom": "O285", "bonds_angstrom": {"H287": 0.958, "H286": 0.96}, "bond_angles_degrees": [106.3]}, {"atom": "H286", "bonds_angstrom": {"O285": 0.96}}, {"atom": "H287", "bonds_angstrom": {"O285": 0.958}}, {"atom": "Si177", "bonds_angstrom": {"H284": 1.47, "C163": 1.884, "C161": 1.89, "C164": 1.899}, "bond_angles_degrees": [104.8, 107.2, 109.5, 111.4, 111.7, 112.1]}], "end": [{"atom": "H284", "bonds_angstrom": {"H287": 0.745}}, {"atom": "O285", "bonds_angstrom": {"H286": 0.96, "Si177": 1.634}, "bond_angles_degrees": [116.2]}, {"atom": "H286", "bonds_angstrom": {"O285": 0.96}}, {"atom": "H287", "bonds_angstrom": {"H284": 0.745}}, {"atom": "Si177", "bonds_angstrom": {"O285": 1.634, "C161": 1.882, "C163": 1.894, "C164": 1.896}, "bond_angles_degrees": [103.0, 108.3, 110.2, 110.7, 112.0, 112.6]}]}, "near_atoms_in_HSE06_angstrom": {"start": {"H287": [-0.14, 1.23, 0.62], "O285": [0.72, 1.52, 0.93], "H286": [1.31, 0.77, 0.83], "H284": [0.38, 0.09, -0.89], "Si177": [0.39, 0.19, -2.35], "O263": [-0.42, -0.39, 2.52], "O226": [1.82, -1.19, 1.44], "Si193": [0.52, -1.69, 2.27], "O255": [-2.8, 0.86, -0.73], "N186": [3.19, -0.25, -0.6], "C161": [-1.35, -0.34, -2.89], "Si210": [2.66, -1.7, 0.16], "O232": [1.64, -2.58, -0.74], "C163": [1.7, -1.0, -2.99], "N188": [-0.46, 3.45, -0.6], "O251": [2.31, 2.74, -0.71], "C164": [0.8, 1.96, -2.93], "Si214": [-0.83, 0.82, 3.54], "Si174": [-2.62, 0.92, -2.36], "O272": [-0.39, 2.35, 3.18], "Si176": [1.36, -2.72, -2.36], "Si199": [1.17, 3.74, -0.05], "Si169": [-0.49, 3.2, -2.33], "Si179": [3.37, -0.46, -2.32], "O273": [3.53, 1.67, 1.54], "Si205": [4.2, 0.74, 0.41], "O266": [1.1, 4.04, 1.52], "O247": [1.15, -2.26, 3.63], "Si201": [0.83, 3.42, 2.99], "O279": [-0.14, 0.42, 4.93], "Si146": [-1.33, -0.3, -4.8], "Si148": [1.68, -1.01, -4.85], "Si149": [0.81, 1.95, -4.82], "O227": [0.22, -4.66, 5.61], "O235": [-5.12, -2.37, 5.12], "O230": [0.08, -2.34, 7.41]}, "top, those over 0.1 Å from the start": {"H287": [0.0, 0.0, 0.0], "O285": [0.54, 0.56, -0.58], "H286": [1.53, 0.39, -0.38], "H284": [-0.27, -1.42, -1.27], "O263": [-0.29, -0.37, 2.39], "O226": [1.92, -1.33, 1.48], "C161": [-1.39, -0.23, -2.91], "Si210": [2.73, -1.78, 0.18], "O232": [1.76, -2.66, -0.72], "Si214": [-0.75, 0.78, 3.46], "O272": [-0.27, 2.28, 3.03], "O273": [3.44, 1.63, 1.58], "O266": [1.18, 3.91, 1.5]}, "end, those over 0.1 Å from the start": {"H287": [-1.51, -2.23, 4.93], "O285": [0.26, 0.2, -0.69], "H286": [1.01, 0.55, -0.21], "H284": [-2.2, -2.28, 4.66], "O263": [-0.33, -0.37, 2.43], "O226": [1.92, -1.29, 1.47], "O251": [2.21, 2.68, -0.7], "O272": [-0.28, 2.29, 3.03], "O266": [1.17, 3.91, 1.49]}}, "other_routes_in_r²SCAN": ["Its top lies 0.13 eV under the given one's, and in it Si214–O285 also breaks."], "run_times": ["r²SCAN relaxation in our DFT code (283 atoms): 42 s on 16 vCPUs (AMD EPYC).", "r²SCAN single point with a search for lower states in our DFT code, 4 runs (283 to 286 atoms): 96 to 370 s each on 16 vCPUs (AMD EPYC, Intel Xeon).", "sketches of the reaction's routes from a model of springs: 6 s on 2 vCPUs (AMD EPYC).", "searches for saddles and their ends with a learned potential, and not DFT (286 atoms): 214 s on one shared H100.", "r²SCAN single point in our DFT code, 4 runs (286 atoms): 54 to 78 s each on 16 vCPUs (Intel Xeon).", "r²SCAN relaxation of a reaction's end in our DFT code, 6 runs (286 atoms): 134 to 205 s each on 16 vCPUs (AMD EPYC 9755, Intel Xeon).", "r²SCAN elastic band in our DFT code, 2 runs (286 atoms): 2,977 to 3,236 s each on 16 vCPUs (Intel Xeon).", "HSE06 relaxation in our DFT code (283 atoms): 272 s on 16 vCPUs (AMD EPYC).", "HSE06 single point with a search for lower states in our DFT code, 4 runs (283 to 286 atoms): 31 to 34 s each on one H100.", "HSE06 relaxation of a reaction's end in our DFT code, 2 runs (286 atoms): 14 s each on one H100.", "HSE06 elastic band in our DFT code (286 atoms): 166 s on one H100.", "HISS single point with a search for lower states in our DFT code, 3 runs (286 atoms): 46 to 47 s each on one H100.", "HISS single point with a search for lower states in our DFT code (283 atoms): 56 s on one H200.", "RPBE single point with a search for lower states in our DFT code, 4 runs (283 to 286 atoms): 104 to 126 s each on 16 vCPUs (AMD EPYC, AMD EPYC 9755).", "r²SCAN+rVV10 single point with a search for lower states in our DFT code, 4 runs (283 to 286 atoms): 79 to 131 s each on 16 vCPUs (AMD EPYC).", "r²SCAN displacements of hydrogen in our DFT code, 3 runs (286 atoms): 276 to 757 s each on 16 vCPUs (AMD EPYC, Intel Xeon)."]}